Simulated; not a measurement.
{"formula": "Ti2In5", "space_group": "P4/mbm", "property": "core-level shift in X-ray photoemission", "of": {"line": "In 3d", "reference": "indium, in space group 139"}, "method": {"name": "r²SCAN without spin–orbit coupling, with a core electron lifted to the Fermi level on one atom in a supercell of 42 atoms, and the valence electrons relaxed (ΔSCF). Our own script subtracts the reference crystal's result", "program": "VASP 6.6.1", "known_error": "Our only tests on magnets were ten lines of Fe, Co, Ni, NiO, Co₃Sn₂S₂, CuBi₂O₄ and VN (to which r²SCAN gives moments), of which divalent Cu's lay 1.5 eV below the measured one, and the others from 0.7 below to 0.4 above, while in ionic oxides without moments most lines were about 1 eV too high."}, "notes": ["The sites of In are numbered as the structure lists them, and a value without a site is the mean over its atoms.", "A positive shift is a higher binding energy than the reference's. The initial-state part is from the level's depth in the ground state, and the screening part is positive where the hole is screened less well than in the reference. Satellites, vibrations and surfaces are left out.", "The level's depth is from the crystal's own cell, and the screening part from two runs of the supercell with the same settings, with the hole and without. There the hole's atom is a species of its own, and the others may have softer PAW files.", "The reference was calculated at its measured structure.", "The remaining notes are on the crystal's structure and ground state.", "r²SCAN can give a metal moments that are too large, or that the real one lacks, and can choose the wrong order."], "structure": {"cell": {"a": 10.025, "c": 3.004}, "sites": [["Ti", "4g", 0.1796, 0.6796, 0], ["In", "2c", 0, 0.5, 0.5], ["In", "8j", 0.0641, 0.207, 0.5]], "relaxed_in": "r²SCAN", "starting_structure": "a measured one from the Crystallography Open Database"}, "values": {"binding_energy_from_the_fermi_level_eV": 443.79, "binding_energy_shift_eV": -0.11, "initial_state_part_eV": -0.04, "screening_part_eV": -0.07, "binding_energy_from_the_fermi_level_by_site_eV": {"In1": 443.75, "In2": 443.8}, "binding_energy_shift_by_site_eV": {"In1": -0.15, "In2": -0.1}, "initial_state_part_by_site_eV": {"In1": -0.05, "In2": -0.04}, "screening_part_by_site_eV": {"In1": -0.1, "In2": -0.06}, "counted_from": "the Fermi level", "reference_counted_from": "the Fermi level"}, "ground_state": {"method": "r²SCAN", "program": "our DFT code", "energy_above_hull_meV_per_atom": 0, "magnetic_order": "antiferromagnetic"}, "notes_on_the_results": {"notes": ["The spins were started in the crystal's antiferromagnetic order. The reference, indium, is calculated with no moments allowed, so any shift includes what the moments themselves do. With the hole, the moments of other atoms changed markedly, which they may have no time to do in photoemission, so the energy may be too low."]}, "run_times": {"this_property": ["VASP, r²SCAN ground state with its core levels, 2 runs: 42 s (1 atom, 20×20×20 k-mesh) and 42 min (14 atoms, 288 k-points, spin-polarised) on 16 vCPUs (AMD EPYC).", "VASP, r²SCAN ΔSCF core-level binding energy from a ground state and a core-hole run, 3 runs: from 4.8 min (27 atoms, 75 k-points) to 31 min (42 atoms, 36 k-points, spin-polarised) on 16 vCPUs, summing to 47 min.", "Together these used 24 vCPU-hours.", "Its runs, timed or not, include those on its reference."]}}